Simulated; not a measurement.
{"formula": "Mg5Zn4Ga", "space_group": "P4/mmm", "property": "orbital make-up of the electronic states", "method": {"name": "r²SCAN, with Löwdin's projections of the states", "program": "our DFT code", "known_error": "In our tests on 61 crystals, our DFT code and VASP agreed within 0.05 eV on a centre and 1 point on a share nine times in ten, but another choice of orbitals often changes a share by 10 to 60% of itself, and typically moves a centre by 0.1 eV, or by 0.3 for an early metal's d and 0.7 for a metal's p."}, "notes": ["Our DFT code projects the states on free atoms' orbitals, made orthogonal by Löwdin's method, and our own script averages over energy, so counts and shares are approximate.", "A shell's centre is the mean energy of the middle 80% of its filled states, over all its element's atoms, and its marks are the means around their 10% and 90% points. Its count includes its share of the bonds, so a formally empty shell has one too.", "In our tests against measurement (in arXiv:1505.05245 and arXiv:2007.11150), r²SCAN put the d states of Zn and Cd 1.6 to 3.2 eV too high.", "Energies are from the Fermi level, and states are counted down to −17 eV. A shell may have gaps between its marks, so its centre is a mean and needn't be a level. Weight in a distant band can pull a mark far out, and the centre too.", "Densities of states are of both spins, and are converged to about 5%, except beside narrow peaks and in dips. Those at the Fermi level are averaged over about 0.1 eV, so beside a steep edge they take in its tail."], "caution": "Some of these results are doubtful; see the notes after them.", "structure": {"cell": {"a": 3.25, "c": 16.689}, "sites": [["Mg", "1a", 0, 0, 0], ["Mg", "2g", 0, 0, 0.198], ["Mg", "2g", 0, 0, 0.3953], ["Zn", "2h", 0.5, 0.5, 0.0995], ["Zn", "2h", 0.5, 0.5, 0.2957], ["Ga", "1d", 0.5, 0.5, 0.5]], "relaxed_in": "r²SCAN", "starting_structure": "a calculated one from the Alexandria database"}, "values": {"filled_shells": {"Zn 3d": {"electrons_per_atom": 10.0, "centre_eV": -7.69, "lower_mark_eV": -7.9, "upper_mark_eV": -7.5}, "Ga 4s": {"electrons_per_atom": 1.6, "centre_eV": -6.14, "lower_mark_eV": -9.1, "upper_mark_eV": -1.7}, "Ga 4p": {"electrons_per_atom": 3.1, "centre_eV": -3.12, "lower_mark_eV": -7.0, "upper_mark_eV": -0.7}}, "states_at_the_fermi_level_per_eV_per_atom": 0.29, "mean_states_per_eV_per_atom_in_ranges_from_the_fermi_level": {"−1.5 to 0 eV": 0.3, "−0.3 to 0 eV": 0.29, "0 to 0.3 eV": 0.3, "0 to 1.5 eV": 0.31}, "shares_at_the_fermi_level_percent": {"Ga 4p": 14, "Ga 4s": 3, "Zn 3d": 1, "the rest": 83}, "states_at_the_fermi_level_per_eV_per_atom_of_its_element": {"Zn 3d": 0.004, "Ga 4s": 0.093, "Ga 4p": 0.39}}, "ground_state": {"method": "r²SCAN", "program": "our DFT code", "energy_above_hull_meV_per_atom": 71, "magnetic_order": "none"}, "notes_on_the_results": {"notes": ["Within 1.5 eV of the Fermi level the density of states, per eV and atom and averaged over about 0.1 eV, is highest (0.33) at the upper end of that range. Within 1.5 eV of the Fermi level it is lowest (0.28) at −0.35 eV.", "The rest of the states lies in shells that aren't named, such as most elements' outer s, or in no orbital, as between the atoms. At the Fermi level it is so large that the named shells are a poor description. Most metals' empty p shells aren't projected on, so their neighbours' counts and shares take in part of that weight."]}, "run_times": {"this_property": ["Our DFT code, r²SCAN single point with density of states (10 atoms, 363 k-points, 1,600-point k-mesh for the density of states): 14 s on 16 vCPUs (AMD EPYC)."]}}